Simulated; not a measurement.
{"formula": "Ba2BiPdO6", "space_group": "C2/m", "property": "band gap", "method": {"name": "HSE06, without phonons or spin–orbit coupling", "program": "dft", "known_error": "In our one test on a magnet of a 4d or 5d metal HSE06's gap was about 2 eV wider than the measured one, and in 44 magnetic insulators of 3d metals it missed by 0.7 eV on average."}, "notes": ["Whether the gap is direct is judged in the zone of the magnetic cell, which is twice as large as the crystal's primitive cell and folds its bands.", "Spin–orbit coupling, which is left out, may narrow or close this gap.", "In our tests on 266 insulators with bismuth, it took 0.45 eV off the gap in the median, and up to 1.7.", "The remaining notes are on the crystal's structure and ground state.", "r²SCAN can choose the wrong magnetic order, or give one to a crystal that really has none."], "caution": "Some of these results are doubtful; see the notes after them.", "values": {"band_gap_eV": 1.53, "gap_type": "indirect", "least_direct_gap_eV": 1.67, "band_gap_with_spin_orbit_eV": null, "sizes_of_the_largest_moments_within_atomic_spheres_μB": {"Pd": 0.5}}, "structure": {"cell": {"a": 11.638, "b": 5.665, "c": 5.243, "beta": 110.73}, "sites": [["Ba", "4i", 0.2689, 0, 0.7883], ["Bi", "2a", 0, 0, 0], ["Pd", "2d", 0, 0.5, 0.5], ["O", "4i", 0.1807, 0, 0.2524], ["O", "8j", 0.0668, 0.26, 0.7824]], "relaxed_in": "r²SCAN", "starting_structure": "a calculated one from the Alexandria database"}, "ground_state": {"method": "r²SCAN", "program": "dft", "energy_above_hull_meV_per_atom": 112, "band_gap_eV": 0.34, "band_gap_with_spin_orbit_eV": 0.31, "magnetic_order": "antiferromagnetic"}, "notes_on_the_results": {"notes": ["HSE06 can hold up moments and open a false gap in a compound of a 4d or 5d metal that is really a metal, as many ruthenates and molybdates are.", "HSE06 with spin–orbit coupling isn't set up here for magnets. The change that the coupling makes in r²SCAN would leave a gap of 1.50 eV, but what it does to this partly filled shell there needn't hold in HSE06."]}, "run_times": {"this_property": ["HSE06 single point with band energies (20 atoms, 24 k-points, bands at 4 k-points, spin-polarised): 42 s on 16 vCPUs (AMD EPYC)."]}}